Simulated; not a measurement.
{"material": "amorphous HfSiO₄", "defect": "In in place of Si", "method": "These results are calculated by density functional theory, in the hybrid HSE06 unless a key names another functional. The film is modelled by 6 periodic cells, with no surface, which were chosen from 8 for a low energy, a wide gap and few dangling bonds. First the learned potential PET-MAD-S 1.6 quenched them from the melt at about 70 K/ps, with springs to keep hot anions from pairing. r²SCAN then aged each by keeping whichever of over 100 local disturbances lowered it, and r²SCAN+rVV10 relaxed it to zero stress. Plain r²SCAN then relaxed its atoms once more. Each site is a random Si atom of a cell. The film only relaxes about the defect, and isn't melted or annealed with it, so an impurity that was there during growth may be bonded otherwise. Our plane-wave PAW DFT code relaxed each charge at fixed volume and spin, first in r²SCAN (500 eV) from distorted starts and from the neighbouring charges' structures, and then in HSE06 (450 eV) from the best of those, at Γ. Spin–orbit coupling and zero-point motion are left out. Charged cells have Kumagai and Oba's correction, and vertical levels that of Gake et al., both in our own code, with the film's dielectric constants from perturbation theory in r²SCAN, at Γ in one to three of its cells.", "known_error": "In our tests, mostly on vacancies, H and main-group guests in oxides and nitrides, a site's thermodynamic level in HSE06 moved by 0.05 eV in VASP at the same structures (root mean square), by 0.2 in a cell four times as large, and by 0.2 with 60% more starts, which moved a mean of six sites by 0.1. Most hardly moved, and a few by 1 eV or more. Those starts moved HSE06's vertical levels by 0.4 eV, and formation energies in both HSE06 and r²SCAN by 0.2, apart from two sites in Si₃N₄. Where we compared them, HSE06's gaps of such cells lay from about 1.5 eV under measured ones (SiO₂ and AlN) to about 1 over (Nb₂O₅), so whether a level near an edge is in a real film's gap isn't settled.", "check_against_measurements": "In HSE06, eleven vertical levels in amorphous oxides were 0.9 eV from measured absorption, photoemission and detrapping energies (root mean square), which misses our bar of 0.6, though an absorption also has the attraction that these leave out. The error in a change was 1.2 eV, against 2.1 for predicting none. HSE06's thermodynamic levels in two silicate glasses failed against redox potentials in melts: under 80% of pairs were in order, and changes were worse than predicting none. A melt compensates each charge and these cells don't, and the errors follow the defect's charge, by about 1 eV for each unit.", "definitions": "A level is the Fermi level at which two relaxed charges are equal in energy, whatever barrier lies between them. A vertical level keeps the atoms of its first charge, and has no attraction between electron and hole. Each method's edges are its own highest filled and lowest empty levels of the same cell with nothing added. They can be tail states, and they and the film's own traps can lie on the miscoordinated atoms that a fast quench leaves. U is the level at which a charge gains an electron less that at which it loses one. It is given only at sites where every carrier is on or beside the defect, and the spin on the In changes in both steps with no bond between anions made or broken, so its mean needn't be the difference of the mean levels. A carrier counts as spread if under about half of it lies in a sphere of 15 atoms' volume. So small a cell can't hold a shallow, hydrogen-like state. A state with no unpaired electron is spin-restricted. Each method has its own state of each charge, which is the lowest that it found, except that one with a spread carrier has to be 0.7 eV lower to count, and one with a carrier trapped elsewhere 0.5 eV. Charges that weren't tried can be lower, as the film itself can trap further carriers. A bond is any contact within 0.45 Å of the covalent radii's sum that no third atom bridges at over 80°. Formation energies have the Fermi level at the method's own valence edge, and exchange atoms with tetragonal In and Si. They leave out what the glass itself gained, where undoing the defect shows a gain. If the In held all the change, its formal valence would be the charge plus 4. An atom's spin or share is that in its Voronoi cell.", "charges_tried": ["0", "−1", "−2", "−3"], "site": "2 of 6", "place_angstrom": [7.08, 0.92, 4.85], "bonds_of_the_Si_that_was_there_in_r2scan": "O at 1.60, O at 1.62, O at 1.63, O at 1.64 Å", "the_host_cells_atoms_by_number_of_bonds_in_r2scan": {"Hf": {"5": 3, "6": 8, "7": 5, "8": 2}, "O": {"2": 35, "3": 32, "4": 5}, "Si": {"4": 18}}, "structure_before_relaxing_made_from_the_r2scan_host": {"lattice_angstrom": [[11.216, -0.168, -0.146], [-0.168, 11.274, -0.493], [-0.139, -0.49, 11.715]], "positions_angstrom": {"Hf1": [1.93, 1.25, 8.39], "Hf2": [2.91, 9.06, 1.54], "Hf3": [10.09, 8.39, 4.92], "Hf4": [0.16, 4.84, 1.02], "Hf5": [9.53, 5.81, 10.0], "Hf6": [2.87, 10.13, 9.76], "Hf7": [6.29, 4.38, 2.33], "Hf8": [3.73, 6.86, 9.02], "Hf9": [10.75, 9.46, 1.72], "Hf10": [5.75, 0.67, 1.84], "Hf11": [1.45, 8.65, 7.02], "Hf12": [9.83, 2.53, 3.53], "Hf13": [9.43, 9.12, 8.58], "Hf14": [6.83, 5.53, 8.17], "Hf15": [1.08, 7.36, 10.75], "Hf16": [6.08, 7.21, 0.32], "Hf17": [0.97, 0.13, 5.03], "Hf18": [6.47, 8.53, 9.3], "O19": [9.74, 5.62, 2.14], "O20": [7.27, 0.01, 6.18], "O21": [1.06, 9.47, 5.3], "O22": [1.35, 10.7, 2.19], "O23": [5.61, 6.73, 10.04], "O24": [9.31, 8.12, 2.23], "O25": [11.22, 6.27, -0.28], "O26": [7.49, 9.39, 7.6], "O27": [4.58, 8.04, 1.12], "O28": [2.6, 1.83, 1.89], "O29": [9.45, 2.21, 8.17], "O30": [4.78, 4.81, 3.42], "O31": [7.71, 4.03, 3.76], "O32": [6.89, 4.81, 6.34], "O33": [3.09, 2.79, 7.92], "O34": [0.94, 1.02, 6.74], "O35": [7.64, 3.45, 0.33], "O36": [2.51, 5.75, 4.5], "O37": [10.19, -0.3, 8.95], "O38": [7.93, 9.89, 9.94], "O39": [8.47, 1.25, 4.09], "O40": [7.17, 4.47, 9.86], "O41": [9.7, 3.88, 11.03], "O42": [3.83, 0.64, 9.33], "O43": [7.16, 6.43, 2.04], "O44": [5.62, 9.14, 5.75], "O45": [0.48, 1.97, 9.48], "O46": [6.55, 2.37, 5.43], "O47": [9.89, 2.95, 1.48], "O48": [4.76, 4.96, 8.35], "O49": [11.25, 4.01, 7.08], "O50": [0.69, 6.78, 6.68], "O51": [2.0, 0.77, -0.49], "O52": [8.05, 7.11, 8.97], "O53": [5.71, 2.35, 10.27], "O54": [11.26, 1.35, 3.76], "O55": [1.95, -0.84, 8.53], "O56": [7.51, 0.28, 1.08], "O57": [3.42, 7.96, 6.87], "O58": [9.55, 10.2, 0.39], "O59": [0.28, 7.05, 3.86], "O60": [8.51, 6.8, -0.02], "O61": [8.97, 4.82, 8.13], "O62": [2.76, 0.8, 4.42], "O63": [4.92, 6.66, 5.15], "O64": [4.0, 4.26, 5.93], "O65": [10.4, 7.92, 9.88], "O66": [4.52, 8.95, 9.31], "O67": [2.79, 6.28, 10.58], "O68": [2.41, 8.95, 11.32], "O69": [0.91, 8.43, 1.08], "O70": [9.02, 3.35, 5.86], "O71": [3.8, 10.9, 1.83], "O72": [0.2, 5.91, 9.16], "O73": [5.77, 7.29, 7.58], "O74": [6.1, 0.27, 3.76], "O75": [1.98, 8.13, 9.0], "O76": [10.45, 9.96, 3.64], "O77": [1.57, 5.7, 2.08], "O78": [9.32, 1.36, 10.7], "O79": [4.89, 0.57, -0.14], "O80": [2.42, 5.34, 7.86], "O81": [9.3, 6.49, 4.73], "O82": [10.82, 4.25, 3.93], "O83": [3.54, 2.85, -0.38], "O84": [6.97, 9.04, -0.13], "O85": [8.25, 8.99, 5.14], "O86": [5.72, 2.57, 1.97], "O87": [-0.79, 8.85, 7.06], "O88": [5.74, 5.06, 0.31], "O89": [2.63, 7.98, 3.17], "O90": [1.11, 3.29, 0.37], "Si91": [2.23, 2.15, 0.32], "Si92": [10.29, 5.73, 3.76], "Si93": [9.19, 3.06, 0.0], "Si94": [7.47, 3.69, 5.36], "Si95": [4.91, 7.8, 6.26], "Si96": [8.21, -0.95, 0.35], "Si97": [8.7, 6.79, 1.59], "Si98": [3.6, 4.21, 7.48], "Si99": [6.42, 3.61, 10.97], "Si100": [4.05, 5.35, 4.75], "Si101": [7.13, 9.71, 6.02], "Si102": [10.17, 1.27, 9.29], "Si103": [1.81, 6.64, 3.36], "Si104": [4.61, 1.87, -1.09], "Si105": [2.7, 0.56, 2.85], "Si106": [0.77, 5.55, 7.69], "Si107": [9.69, 3.58, 7.34], "In108": [7.08, 0.92, 4.85]}}, "gap_in_hse06_ev": 6.01, "gap_in_r2scan_ev": 4.84, "levels": [{"charges": "0/−1", "above_valence_edge_in_hse06_ev": 1.56, "below_conduction_edge_in_hse06_ev": 4.45, "above_valence_edge_in_r2scan_ev": 0.8, "notes_on_hse06": ["Here the spin changes on the atoms beside the In, and hardly on the In itself."]}, {"charges": "−1/−2", "above_valence_edge_in_hse06_ev": 4.85, "below_conduction_edge_in_hse06_ev": 1.16, "above_valence_edge_in_r2scan_ev": 3.92}, {"charges": "−2/−3", "above_valence_edge_in_hse06_ev": 4.82, "below_conduction_edge_in_hse06_ev": 1.19, "above_valence_edge_in_r2scan_ev": 4.02}, {"charges": "−1/−3", "above_valence_edge_in_hse06_ev": 4.83, "below_conduction_edge_in_hse06_ev": 1.18, "above_valence_edge_in_r2scan_ev": 3.97}], "vertical_levels": [{"from_charge": "0", "to_charge": "−1", "above_valence_edge_in_hse06_ev": 3.18, "below_conduction_edge_in_hse06_ev": 2.83}, {"from_charge": "−1", "to_charge": "0", "above_valence_edge_in_hse06_ev": 0.18, "below_conduction_edge_in_hse06_ev": 5.82}, {"from_charge": "−2", "to_charge": "−1", "above_valence_edge_in_hse06_ev": 2.6, "below_conduction_edge_in_hse06_ev": 3.41}, {"from_charge": "−2", "to_charge": "−3", "above_valence_edge_in_hse06_ev": 6.07, "below_conduction_edge_in_hse06_ev": -0.06, "notes_on_hse06": ["Here it lies within the conduction band."]}, {"from_charge": "−3", "to_charge": "−2", "above_valence_edge_in_hse06_ev": 3.45, "below_conduction_edge_in_hse06_ev": 2.56}], "u_by_charge_in_hse06_ev": {"−2": -0.02}, "states_in_hse06": [{"charge": "0", "unpaired_electrons": 1, "carriers": "on or beside the defect", "lowest_of_the_charges_tried_at_fermi_levels": "below 1.56 eV", "formation_energy_in_r2scan_ev": 7.31, "bonds_of_the_added_In": "O at 1.97, O at 1.99, O at 2.00, O at 2.12 Å", "atoms_with_most_spin": [{"atom": "O74", "spin": 0.89, "from_the_added_atom_angstrom": 2.1, "bonds": "Hf at 2.10, In at 2.12 Å"}], "other_minima": [{"uncorrected_energy_over_this_in_hse06_ev": 0.86, "unpaired_electrons": 1, "carriers": "some trapped elsewhere in the film"}], "unpaired_electrons_tried_in_either_method": [1], "starts": {"HSE06": 3, "r²SCAN": 9}, "largest_force_ev_per_angstrom": 0.03, "relaxed_positions_of_atoms_that_moved_over_0.15_angstrom": {"Hf10": [5.77, 0.69, 1.65], "O20": [7.11, 0.0, 6.75], "O26": [7.55, 9.14, 7.64], "O32": [7.05, 5.12, 6.31], "O39": [8.32, 1.35, 3.67], "O46": [6.32, 2.78, 5.53], "O74": [6.2, -0.29, 3.47], "O85": [8.3, 9.26, 5.15], "Si94": [7.45, 3.89, 5.37], "In108": [6.91, 0.94, 5.04]}}, {"charge": "−1", "unpaired_electrons": 0, "lowest_of_the_charges_tried_at_fermi_levels": "above 1.56 eV and below 4.83 eV", "formation_energy_in_r2scan_ev": 8.12, "correction_included_in_hse06_ev": 0.07, "bonds_of_the_added_In": "O at 2.00, O at 2.00, O at 2.02, O at 2.02 Å", "unpaired_electrons_tried_in_either_method": [0], "starts": {"HSE06": 1, "r²SCAN": 8}, "largest_force_ev_per_angstrom": 0.032, "relaxed_positions_of_atoms_that_moved_over_0.15_angstrom": {"O20": [7.21, 0.01, 6.68], "O26": [7.56, 9.16, 7.65], "O28": [2.43, 1.9, 1.82], "O31": [7.72, 4.19, 3.78], "O32": [7.02, 5.03, 6.33], "O39": [8.43, 1.43, 3.72], "O46": [6.35, 2.69, 5.49], "O51": [2.03, 0.87, -0.63], "O56": [7.51, 0.33, 0.89], "O71": [3.69, 10.99, 1.64], "O74": [6.07, -0.27, 3.45], "O85": [8.3, 9.18, 5.17], "O86": [5.73, 2.5, 2.12], "O90": [1.2, 3.43, 0.2], "In108": [6.88, 0.83, 4.89]}}, {"charge": "−2", "unpaired_electrons": 1, "carriers": "on or beside the defect", "formation_energy_in_r2scan_ev": 12.04, "correction_included_in_hse06_ev": 0.37, "bonds_of_the_added_In": "O at 2.06, O at 2.09, O at 2.14 Å", "atoms_with_most_spin": [{"atom": "In108", "spin": 0.62}], "unpaired_electrons_tried_in_either_method": [1], "starts": {"HSE06": 1, "r²SCAN": 15}, "largest_force_ev_per_angstrom": 0.024, "relaxed_positions_of_atoms_that_moved_over_0.15_angstrom": {"Hf3": [10.08, 8.65, 5.01], "Hf6": [3.07, 10.16, 9.75], "Hf10": [6.62, 0.88, 2.95], "Hf12": [9.84, 2.72, 3.61], "Hf14": [6.79, 5.38, 8.24], "Hf18": [6.49, 8.38, 9.37], "O20": [6.93, 0.09, 7.08], "O23": [5.58, 6.57, 10.06], "O24": [9.28, 8.2, 2.09], "O26": [7.59, 9.12, 7.71], "O31": [7.72, 4.17, 3.84], "O32": [6.83, 4.58, 6.44], "O35": [7.78, 3.42, 0.45], "O36": [2.52, 5.95, 4.53], "O39": [8.43, 1.45, 3.37], "O42": [3.92, 0.75, 9.17], "O44": [5.75, 9.06, 5.86], "O46": [6.36, 2.35, 5.05], "O47": [10.14, 3.09, 1.51], "O51": [2.07, 0.95, -0.74], "O52": [8.0, 6.94, 9.05], "O53": [5.94, 2.16, 10.36], "O54": [11.22, 1.54, 4.05], "O55": [2.1, -0.9, 8.52], "O56": [7.23, -0.05, 1.3], "O59": [0.29, 7.23, 3.85], "O62": [2.8, 0.93, 4.32], "O66": [4.53, 8.77, 9.26], "O70": [8.92, 3.17, 5.84], "O74": [5.89, -0.25, 4.29], "O79": [4.88, 0.32, -0.46], "O81": [9.27, 6.81, 4.68], "O82": [10.75, 4.49, 4.12], "O83": [3.79, 2.8, -0.37], "O84": [7.01, 8.83, -0.17], "O85": [8.37, 9.53, 5.31], "O86": [5.77, 2.52, 2.2], "O88": [5.8, 4.92, 0.36], "O89": [2.63, 8.14, 3.14], "O90": [1.36, 3.5, 0.21], "Si91": [2.37, 2.24, 0.2], "Si92": [10.27, 5.95, 3.79], "Si93": [9.33, 3.09, 0.08], "Si94": [7.36, 3.55, 5.32], "Si96": [8.1, -1.04, 0.43], "Si99": [6.52, 3.47, 11.07], "Si101": [7.13, 9.86, 6.28], "Si103": [1.81, 6.81, 3.36], "Si104": [4.75, 1.76, -1.16], "In108": [5.28, 0.76, 5.98]}}, {"charge": "−3", "unpaired_electrons": 0, "carriers": "on or beside the defect", "lowest_of_the_charges_tried_at_fermi_levels": "above 4.83 eV", "formation_energy_in_r2scan_ev": 16.06, "correction_included_in_hse06_ev": 1.06, "bonds_of_the_added_In": "O at 2.16, O at 2.22, O at 2.49, Hf at 3.57 Å", "unpaired_electrons_tried_in_either_method": [0, 2], "starts": {"HSE06": 1, "r²SCAN": 28}, "largest_force_ev_per_angstrom": 0.021, "relaxed_positions_of_atoms_that_moved_over_0.15_angstrom": {"Hf1": [2.08, 1.17, 8.14], "Hf2": [2.98, 9.17, 1.45], "Hf3": [10.08, 8.62, 5.02], "Hf6": [3.05, 10.24, 9.82], "Hf10": [6.62, 0.9, 3.15], "Hf12": [9.86, 2.69, 3.58], "O20": [6.96, 0.14, 7.04], "O22": [1.27, 10.85, 2.13], "O24": [9.29, 8.19, 2.05], "O26": [7.56, 9.15, 7.73], "O28": [2.51, 1.99, 1.96], "O29": [9.58, 2.21, 8.24], "O30": [4.71, 4.9, 3.33], "O32": [6.85, 4.53, 6.42], "O33": [2.98, 2.87, 7.76], "O35": [7.81, 3.34, 0.35], "O36": [2.55, 5.97, 4.5], "O38": [7.79, 9.89, 10.06], "O39": [8.5, 1.37, 3.49], "O42": [3.79, 0.85, 9.31], "O44": [5.78, 9.08, 5.87], "O45": [0.68, 1.81, 9.39], "O46": [6.38, 2.29, 5.0], "O47": [10.13, 3.09, 1.48], "O51": [2.13, 0.81, -0.37], "O52": [8.01, 6.96, 9.03], "O53": [5.88, 2.24, 10.3], "O54": [11.28, 1.53, 3.91], "O55": [2.11, -0.89, 8.55], "O56": [7.23, -0.04, 1.43], "O59": [0.27, 7.21, 3.84], "O60": [8.52, 6.65, -0.04], "O66": [4.51, 8.8, 9.25], "O70": [8.95, 3.13, 5.86], "O74": [5.79, -0.28, 4.33], "O75": [1.93, 7.96, 8.91], "O78": [9.59, 1.35, 10.78], "O79": [4.97, 0.34, -0.49], "O81": [9.26, 6.79, 4.67], "O82": [10.75, 4.47, 4.11], "O83": [3.81, 2.79, -0.19], "O84": [6.99, 8.84, -0.13], "O85": [8.39, 9.51, 5.34], "O86": [5.82, 2.51, 2.2], "O88": [5.86, 4.92, 0.36], "O89": [2.59, 8.18, 3.13], "O90": [1.34, 3.46, 0.22], "Si91": [2.38, 2.23, 0.35], "Si92": [10.27, 5.93, 3.78], "Si93": [9.37, 3.06, 0.02], "Si94": [7.37, 3.47, 5.31], "Si96": [8.04, -1.0, 0.49], "Si99": [6.56, 3.49, 11.03], "Si101": [7.14, 9.92, 6.29], "Si102": [10.35, 1.23, 9.31], "Si103": [1.8, 6.82, 3.34], "In108": [4.97, 0.58, 6.13]}}]}